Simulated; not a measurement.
{"formula": "Y5Se7", "space_group": "C2/m", "property": "Bader charges", "method": {"name": "r²SCAN+rVV10, with Bader's analysis of the density", "program": "our DFT code", "known_error": "In our tests on over 100 crystals, our DFT code's and VASP's mean charges of an element differed by 0.01 e in the median, and by about 0.3 e at most, in perchlorates, where our DFT code's match a calculation with all the electrons."}, "notes": ["Sites are numbered by element in the order of the structure's list, and are given only where an element's atoms differ by 0.05 e or more.", "A Bader charge is not an oxidation state: in a salt it's usually smaller, and in an alloy it also counts how the atoms share the space.", "Our own script averages the atoms' charges, and gives any maximum of the density on a bond between two like atoms of a non-metal or metalloid to those atoms.", "Electrons between the atoms, as in an electride, count as an atom's unless the density has a maximum there."], "structure": {"cell": {"a": 13.308, "b": 3.951, "c": 12.12, "beta": 104.56}, "sites": [["Y", "2a", 0, 0, 0], ["Y", "4i", 0.1129, 0, 0.4221], ["Y", "4i", 0.3001, 0, 0.1875], ["Se", "2d", 0, 0.5, 0.5], ["Se", "4i", 0.0397, 0, 0.7846], ["Se", "4i", 0.2584, 0, 0.6477], ["Se", "4i", 0.3405, 0, 0.9491]], "relaxed_in": "r²SCAN+rVV10", "starting_structure": "a calculated one, made by putting other elements into a structure from the Materials Project or the Crystallography Open Database and relaxing it with the learned potential PET-OMat"}, "values": {"mean_charges_e": {"Y": 1.92, "Se": -1.37}, "charges_of_unlike_sites_e": {"Y1": 1.9, "Y2": 1.89, "Y3": 1.95, "Se1": -1.39, "Se2": -1.32, "Se3": -1.39, "Se4": -1.37}, "mean_basin_volumes_Å3": {"Y": 15.4, "Se": 33.0}}, "ground_state": {"method": "r²SCAN+rVV10", "program": "our DFT code", "energy_above_hull_meV_per_atom": 5, "magnetic_order": "none"}, "run_times": {"this_property": ["Our DFT code, r²SCAN+rVV10 single point with Bader charges (12 atoms, 320 k-points): 17 s on 16 vCPUs (Intel Xeon)."]}}